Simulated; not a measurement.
{"formula": "Ba2Co(SeO3)2Cl2", "space_group": "Pnnm", "property": "band gap", "method": {"name": "HSE06, without phonons or spin–orbit coupling", "program": "dft", "known_error": "In our tests on 44 magnetic insulators of 3d metals, HSE06 missed the measured gap, mostly an edge of absorption, by 0.7 eV on average, and was usually too wide."}, "notes": ["Whether the gap is direct is judged in the zone of the magnetic cell, which is twice as large as the crystal's primitive cell and folds its bands.", "Excitations within a partly filled d shell can absorb light far below this gap.", "The remaining notes are on the crystal's structure and ground state.", "r²SCAN+U can choose the wrong magnetic order, or give one to a crystal that really has none."], "structure": {"cell": {"a": 6.781, "b": 12.687, "c": 5.398}, "sites": [["Ba", "4g", 0.2981, 0.269, 0], ["Co", "2a", 0, 0, 0], ["Se", "4g", 0.2459, 0.5728, 0], ["Cl", "4g", 0.3218, 0.897, 0], ["O", "4g", 0.0881, 0.6745, 0], ["O", "8h", 0.1005, 0.1086, 0.2599]], "relaxed_in": "r²SCAN+U (U = 2.3 eV on Co)", "starting_structure": "a measured one from the Crystallography Open Database"}, "values": {"band_gap_eV": 4.85, "gap_type": "indirect, but nearly direct", "least_direct_gap_eV": 4.88, "sizes_of_the_largest_moments_within_atomic_spheres_μB": {"Co": 2.63}}, "ground_state": {"method": "r²SCAN+U", "program": "dft", "energy_above_hull_meV_per_atom": 0, "band_gap_eV": 3.73, "magnetic_order": "antiferromagnetic"}, "run_times": {"this_property": ["HSE06 single point with band energies (52 atoms, 8 k-points, bands at 6 k-points, spin-polarised): 4.5 min on 32 vCPUs (AMD EPYC)."]}}